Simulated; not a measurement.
{"property": "adsorption energy", "adsorbate": "BMe3", "adsorbate_name": "trimethylborane", "adsorbate_formula": "C3H9B", "surface": "bare RuAl(110)", "series": ["Adsorption of compounds of B on bare RuAl(110), changing the ligands", "Adsorption of the compounds MMe3 on bare RuAl(110), changing the central atom M", "Adsorption of BMe3 on bare silicides and aluminides, changing the compound"], "definition": "The energy of the slab with one adsorbate, less those of the relaxed clean slab and the free adsorbate, so that a negative one means binding. It has no zero-point, thermal or spin–orbit term.", "method": "Plane-wave PAW DFT, with a dipole correction and Gaussian smearing of 0.2 eV, extrapolated to none. r²SCAN+rVV10 relaxed the slabs at a cutoff of 570 eV with a shifted 2×2 mesh, and their energies are single points with a Γ-centred 3×3 mesh. rev-vdW-DF2 and vdW-DF2 each relaxed the lowest structure and its references again, with no search of its own (so a looser form may be lower in it) and with the slab scaled to its own lattice, at 510 eV (570 for vdW-DF2). The free adsorbate is in a box, at Γ with 0.01 eV of smearing, relaxed from a conformer that the learned potential OrbMol chose. The DFT code's cutoffs are the middle of a smooth edge, and its single points have its search for lower electronic states. The slab's runs have no spin, though r²SCAN+rVV10 would lower the clean one's free energy at this smearing by 0.04 eV by making it magnetic, which is probably an artefact.", "slab": "The slab was cut from the bulk crystal, with 4 atomic layers. The lowest 2 are held at the bulk's places. Its cell has 32 Ru and 32 Al, and one adsorbate on one side, which is 1.00 per nm².", "search": "The learned potential PET-MAD with D3 and another learned potential proposed poses from 240 starts and 48 further moves. DFT took a few steps in 8 trials, and went on to relax 2. The search was for the whole molecule, and didn't look for its reactions, whose products may lie much lower. Starts were put in contact, so a barrier may lie between the gas and a structure here.", "known_errors": "Against 16 measured energies of NH₃ and small organic molecules on Cu, Ag, Au and Pt, r²SCAN+rVV10 failed our check. It missed them by 0.22 eV on average (31% of their mean), always binding too strongly, and changes between like cases by 0.22 eV (42%). The other methods' errors in the energies were 11% in rev-vdW-DF2, 34% in vdW-DF2 and 55% in RPBE (4 cases). None of those adsorbates had B. Against the RPA on its own structures, on Cu, Ru, Mo and TiN, r²SCAN+rVV10 bound molecules more strongly by 0.42 eV on average (44%, in 38 cases), and atoms and radicals by 0.45 eV (12%, in 17). rev-vdW-DF2 did so by 21% and 13%. In 70 random cases, two searches that were at least as thorough as this one differed by over 0.05 eV in five (by up to 1.2 eV, or about 50%), and in a sixth only one of them found a minimum with the molecule whole. So a lower structure is missed in a few per cent or more. In 25 cases, 1.3 to 2 times the area moved the energy by 0.02 eV on average (1%), and 0.19 at most. On ten metallic faces two more held layers moved CO's and O's energies by 0.06 eV on average (2%), and by 0.13 at most.", "adsorption_energy_eV": {"r²SCAN+rVV10": -1.23, "rev-vdW-DF2": -1.05, "vdW-DF2": -0.42}, "agreement": "The 3 functionals agree on the sign. They span 0.81 eV, or 66% of r²SCAN+rVV10's value.", "log10_of_the_desorption_rate_per_s": {"about": "Only an estimate, which takes the binding energy for the barrier. Its prefactor of 1e16 per second is assumed, and could be off by two or three powers of ten. Each 0.1 eV of error in the energy is about another, and r²SCAN+rVV10 mostly binds too strongly, so the true rate is probably higher, and may lie outside the range. A reaction may come first.", "150 °C": {"r²SCAN+rVV10": 1, "range_over_the_functionals": [1, 11]}, "300 °C": {"r²SCAN+rVV10": 5, "range_over_the_functionals": [5, 12]}}, "in_r²SCAN+rVV10": {"geometry": {"about": "A bond here is a distance within 0.4 Å of the sum of two covalent radii, or 0.3 Å with H.", "binding": "2 of its H are each bonded to 1 Ru of the surface; 2 of its C are each bonded to 1 Ru of the surface; its B is bonded to 2 Ru of the surface.", "bonds_to_the_surface": {"adsorbate H (which had bonds to 1 C) to surface Ru": {"ang": [1.85, 1.85], "bond_index_ICOBI": [0.12, 0.12]}, "adsorbate C (which had bonds to 1 B and 3 H) to surface Ru": {"ang": [2.39, 2.4], "bond_index_ICOBI": [0.17, 0.17]}, "adsorbate B (which had bonds to 3 C) to surface Ru": {"ang": [2.58, 2.59], "bond_index_ICOBI": [0.21, 0.2]}}, "height_of_its_lowest_B_over_the_outermost_Al_and_Ru_ang": 2.1, "its_most_changed_bonds_free_and_adsorbed_ang": {"B–C": [[1.568, 1.647], [1.567, 1.609], [1.567, 1.608]], "C–H": [[1.091, 1.17], [1.099, 1.17], [1.091, 1.101], [1.099, 1.091]]}, "angles_free_and_adsorbed_deg": {"at its bonded B": [[119.6, 120.1, 120.3], [111.3, 111.3, 115.2]]}, "largest_move_in_the_slab_but_for_H_ang": {"Ru": 0.15}, "shortest_distance_to_its_periodic_images_ang": 5.91}, "parts_of_the_energy_eV": {"straining_the_slab": 0.16, "straining_the_adsorbate": 1.26, "between_its_periodic_images_without_the_slab": 0.0, "joining_the_two_in_those_shapes": -2.65}, "rVV10's_term_within_the_whole_eV": -0.48, "bader_charges_e": {"net_on_the_adsorbate's_atoms": -0.46, "at_its_closest_bonds_before_and_after": {"adsorbate H (which had bonds to 1 C)": [-0.02, -0.03], "adsorbate C (which had bonds to 1 B and 3 H)": [-0.67, -0.7], "adsorbate B (which had bonds to 3 C)": [2.08, 1.63], "surface Ru": [-1.84, -1.62]}}, "dipole_of_the_free_adsorbate_debye": 0.04, "work_function_clean_and_covered_eV": [4.82, 4.28], "d_band_centre_of_the_clean_site_from_the_fermi_level_eV": {"Ru": -0.92}, "structure": {"about": "In Å, from the slab's nearest atom, with z along the outward normal.", "cell_ang": [[11.907, 0.0, 0.0], [-5.954, 8.42, 0.0], [0.0, 0.0, 27.0]], "adsorbate": ["B 1.51 -0.75 1.95", "C 1.51 -2.32 2.43", "H 1.50 -2.27 3.53", "H 2.40 -2.92 2.18", "H 0.62 -2.91 2.17", "C 0.16 0.00 2.39", "H 0.36 0.93 2.92", "H -0.70 0.36 1.67", "H -0.45 -0.65 3.02", "C 2.87 -0.01 2.39", "H 2.68 0.93 2.91", "H 3.74 0.32 1.67", "H 3.47 -0.66 3.03"], "nearest_atoms_of_the_slab": ["Ru 0.00 0.00 0.00", "Ru 3.04 0.00 0.00", "Al 1.52 -2.07 -0.17", "Al -1.45 2.13 -0.17", "Al 4.48 2.13 -0.17", "Ru 0.05 -4.22 -0.16", "Ru 2.99 -4.22 -0.17", "Ru 5.98 0.02 -0.16", "Ru -2.95 0.01 -0.16", "Al 4.50 -2.11 -0.18", "Al -1.47 -2.11 -0.18", "Al 1.52 2.10 -0.18"]}}, "as_the_other_functionals_relaxed_it": {"rev-vdW-DF2": {"lattice_longer_by_percent": 0.5, "bond_from_its_H_to_Ru_ang": 1.86}, "vdW-DF2": {"lattice_longer_by_percent": 2.7, "binding": "No atom of it is within bonding distance of the surface, and it has no ordinary hydrogen bond.", "distance_from_its_H_to_Ru_ang": 2.51}}, "orbital_levels_from_the_vacuum_eV": {"about": "An empty level within 1.2 eV of the vacuum is left out.", "r²SCAN+rVV10": {"free_adsorbate": {"highest_filled": -7.38}}}, "runs_below": "They are those on the slab with its adsorbate, and any that ran out of memory. The references' had like inputs, and are left out with their warnings. The first steps were stopped after six on purpose, which the DFT code can call a failure.", "run_times": ["relaxations with a learned potential, and not DFT (77 atoms): 30 s on one shared H100.", "search for poses with the learned potential PET-MAD-S 1.6.0 and D3 (77 atoms): 1,011 s on 16 vCPUs (AMD EPYC).", "r²SCAN+rVV10 first steps from several poses in the DFT code, 2 runs (77 atoms): 494 to 954 s each on 8 vCPUs (AMD EPYC, Intel Xeon).", "r²SCAN+rVV10 relaxation (77 atoms): 192 s on 8 vCPUs (AMD EPYC).", "r²SCAN+rVV10 single point (77 atoms): 1,239 s on 8 vCPUs (Intel Xeon).", "rev-vdW-DF2 relaxation (77 atoms): 102 s on 8 vCPUs (AMD EPYC).", "rev-vdW-DF2 single point (77 atoms): 50 s on 8 vCPUs (AMD EPYC).", "vdW-DF2 relaxation (77 atoms): 558 s on 8 vCPUs (AMD EPYC).", "vdW-DF2 single point (77 atoms): 98 s on 8 vCPUs (AMD EPYC)."]}